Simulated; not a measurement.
{"formula": "Tl3LaY2S6", "space_group": "C2/m", "property": "band gap", "method": {"name": "HSE06, without phonons or spin–orbit coupling, but for the values that name the coupling", "program": "dft", "known_error": "In our tests on 150 semiconductors to which it gave 1 to 4 eV, HSE06 missed the measured gap by 0.3 eV on average, and was up to about 1 eV too narrow in ionic ones."}, "notes": ["HSE06's band edges were sought on its k-mesh, at points where the ground state's bands lie at or near their edges, and where its own levels pointed to a narrower gap. So a place that symmetry doesn't fix is usually taken from those bands, and is only rough.", "The change that spin–orbit coupling makes to the gap is from HSE06 made self-consistent with it.", "In our tests on 16 gaps under 4 eV, HSE06 with the coupling was 0.2 eV narrower than measured on average, and it can be 1 eV narrower in an ionic crystal.", "Coordinates of k are in the reciprocal axes of the conventional cell."], "values": {"band_gap_eV": 2.3, "gap_type": "indirect", "valence_top_at": "zone-boundary point k = (0, 0, 0.5)", "conduction_bottom_at": "near k = (0.09, 1, −0.02)", "least_direct_gap_eV": 2.62, "least_direct_gap_at": "zone-boundary point k = (0, 0, 0.5)", "band_gap_with_spin_orbit_eV": 2.17, "least_direct_gap_with_spin_orbit_eV": 2.45}, "structure": {"cell": {"a": 7.073, "b": 12.24, "c": 7.788, "beta": 107.58}, "sites": [["Tl", "2a", 0, 0, 0], ["Tl", "4g", 0, 0.3352, 0], ["La", "2d", 0, 0.5, 0.5], ["Y", "4h", 0, 0.1666, 0.5], ["S", "4i", 0.2205, 0, 0.7006], ["S", "8j", 0.2413, 0.3266, 0.7039]], "relaxed_in": "r²SCAN+rVV10", "starting_structure": "a calculated one from the Alexandria database"}, "ground_state": {"method": "r²SCAN+rVV10", "program": "dft", "energy_above_hull_meV_per_atom": 10, "band_gap_eV": 1.94, "band_gap_with_spin_orbit_eV": 1.81, "magnetic_order": "none"}, "run_times": {"this_property": ["HSE06 single point with band energies, 2 runs (12 atoms): 10 s (18 k-points, bands at 2 k-points) and 22 s (30 k-points, bands at 7 k-points) on 16 vCPUs (Intel Xeon).", "HSE06+SOC single point with band energies (12 atoms, 18 k-points, bands at 2 k-points): 1.7 min on 16 vCPUs (Intel Xeon).", "Together these used 36 vCPU-minutes."]}}